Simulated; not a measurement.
{"formula": "Cr4SiSe8", "space_group": "F-43m", "property": "orbital make-up of the electronic states", "method": {"name": "r²SCAN, with Löwdin's projections of the states", "program": "our DFT code", "known_error": "In our tests on 61 crystals, our DFT code and VASP agreed within 0.05 eV on a centre and 1 point on a share nine times in ten, but another choice of orbitals often changes a share by 10 to 60% of itself, and typically moves a centre by 0.1 eV, or by 0.3 for an early metal's d and 0.7 for a metal's p."}, "notes": ["Our DFT code projects the states on free atoms' orbitals, made orthogonal by Löwdin's method, and our own script averages over energy, so counts and shares are approximate.", "A shell's centre is the mean energy of the middle 80% of its filled states, over all its element's atoms, and its marks are the means around their 10% and 90% points. Its count includes its share of the bonds, so a formally empty shell has one too.", "Energies are from the valence-band top, and states are counted down to −17 eV. A shell may have gaps between its marks, so its centre is a mean and needn't be a level. Weight in a distant band can pull a mark far out, and the centre too.", "The shares of the highest filled and the lowest empty state are means over any states that are degenerate with them. Those within 0.3 eV can differ, since a flatter band nearby can outweigh that state.", "The rest of the states lies in shells that aren't named, such as most elements' outer s, or in no orbital, as between the atoms. At the lowest empty state it is so large that the named shells are a poor description. Most metals' empty p shells aren't projected on, so their neighbours' counts and shares take in part of that weight.", "These states are calculated without spin–orbit coupling, which would split Se 4p.", "The remaining notes are on the crystal's structure and ground state.", "r²SCAN can choose the wrong magnetic order, or give one to a crystal that really has none."], "caution": "The crystal's structure or ground state is in some doubt; see the notes after the results.", "structure": {"cell": {"a": 10.414}, "sites": [["Cr", "16e", 0.3825, 0.3825, 0.3825], ["Si", "4a", 0, 0, 0], ["Se", "16e", 0.1294, 0.1294, 0.1294], ["Se", "16e", 0.6183, 0.6183, 0.6183]], "relaxed_in": "r²SCAN", "starting_structure": "a calculated one, made by putting other elements into a structure from the Materials Project or the Crystallography Open Database and relaxing it with the learned potential PET-OMat"}, "values": {"filled_shells": {"Cr 3d": {"electrons_per_atom": 4.8, "centre_eV": -1.92, "lower_mark_eV": -4.5, "upper_mark_eV": -0.6}, "Si 3p": {"electrons_per_atom": 2.2, "centre_eV": null, "lower_mark_eV": null, "upper_mark_eV": -2.7}, "Se 4p": {"electrons_per_atom": 4.5, "centre_eV": -2.79, "lower_mark_eV": -5.1, "upper_mark_eV": -0.8}}, "shares_within_0.3_eV_of_the_valence_band_top_percent": {"Se 4p": 58, "Cr 3d": 36, "the rest": 5}, "shares_within_0.3_eV_of_the_conduction_band_bottom_percent": {"Se 4p": 34, "Cr 3d": 26, "Si 3p": 1, "the rest": 39}, "shares_of_the_highest_filled_state_percent": {"Se 4p": 76, "Cr 3d": 20, "the rest": 4}, "shares_of_the_lowest_empty_state_percent": {"Se 4p": 31, "Cr 3d": 25, "the rest": 44}}, "ground_state": {"method": "r²SCAN", "program": "our DFT code", "energy_above_hull_meV_per_atom": 40, "magnetic_order": "antiferromagnetic"}, "notes_on_the_results": {"notes": ["Part of Si 3p lies far down, among the s bands, which pull its lower mark down to −13.5 eV, and can pull its centre too, which comes out at −6.49 eV, so neither is given as a value.", "The remaining notes are on the crystal's structure and ground state.", "Without a U, the gap in r²SCAN of a compound with moments on an open d shell can be several times too narrow."]}, "run_times": {"this_property": ["Our DFT code, r²SCAN single point with density of states (26 atoms, 48 k-points, 384-point k-mesh for the density of states, spin-polarised): 2.5 min on 16 vCPUs (AMD EPYC)."]}}